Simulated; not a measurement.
{"formula": "RbLuCdSe3", "space_group": "Cmcm", "property": "relaxed structure and formation energy", "method": {"name": "r²SCAN+rVV10", "program": "dft"}, "notes": ["A learned potential took the relaxation's first steps, and DFT finished it. No distortion of lower symmetry was looked for, except any that an order of spins or orbitals brings, so the crystal may be unstable against one.", "The hull is built from a list of measured and predicted phases of these elements, in the same method. Most of those were relaxed by a learned potential and then loosely by DFT, which in a few left the potential's cell as it was.", "A label such as Se1 counts that element's sites, in the structure's order.", "The formation energy is relative to bcc Rb, hcp Lu (ferromagnetic in r²SCAN+rVV10, unlike the real metal; the moments lower that metal by about 25 meV per Lu atom), hcp Cd and trigonal Se.", "Our list of phases has no other structure of this formula, so none was compared.", "The gap in r²SCAN+rVV10 is typically 20 to 30% too narrow, by our tests."], "structure": {"cell": {"a": 4.167, "b": 15.123, "c": 10.91}, "sites": [["Rb", "4c", 0, 0.2552, 0.25], ["Lu", "4a", 0, 0, 0], ["Cd", "4c", 0, 0.5433, 0.25], ["Se", "4c", 0, 0.9352, 0.25], ["Se", "8f", 0, 0.3752, 0.5423]], "relaxed_in": "r²SCAN+rVV10", "before_relaxation": {"source": "a calculated one from the Open Quantum Materials Database", "space_group": "Cmcm", "cell": {"a": 4.194, "b": 15.571, "c": 10.984}, "sites": [["Rb", "4c", 0, 0.253, 0.25], ["Lu", "4a", 0, 0, 0], ["Cd", "4c", 0, 0.5403, 0.25], ["Se", "4c", 0, 0.9343, 0.25], ["Se", "8f", 0, 0.3783, 0.5429]]}}, "values": {"formation_energy_eV_per_atom": -1.526, "energy_above_hull_meV_per_atom": 30, "cohesive_energy_eV_per_atom": 4.0, "band_gap_eV": 2.56, "gap_is_direct": true, "least_direct_gap_eV": 2.56, "density_g_per_cm3": 5.89, "volume_Å3_per_atom": 28.65, "magnetic_order": "none", "dimensions_of_bonding": 3, "is_polar": false, "nearest_neighbours_Å": {"Cd–Se": 2.58, "Lu–Se": 2.85, "Rb–Se": 3.43}, "neighbours": {"Rb": "8 Se (2 at 3.43, 4 at 3.65 and 2 at 3.67 Å)", "Lu": "6 Se (4 at 2.85 and 2 at 2.90 Å) [LuSe₆ octahedron, angles 86 to 94°]", "Cd": "4 Se (2 at 2.58 and 2 at 2.65 Å) [CdSe₄ tetrahedron, angles 104 to 123°]", "Se1": "2 Cd at 2.65 Å, 2 Lu at 2.90 Å and 2 Rb at 3.43 Å", "Se2": "1 Cd at 2.58 Å, 2 Lu at 2.85 Å and 3 Rb (2 at 3.65 and 1 at 3.67 Å)"}, "shortest_distances_of_other_pairs_Å": {"Lu–Cd": 3.49, "Rb–Cd": 3.82}, "lowest_mixture_of_other_formulas": [{"formula": "RbLuSe2", "space_group": "R-3m", "share_of_atoms": 0.667, "formation_energy_eV_per_atom": -1.97, "structure_is_from": "the Materials Project"}, {"formula": "CdSe", "space_group": "P6_3mc", "share_of_atoms": 0.333, "formation_energy_eV_per_atom": -0.726, "structure_is_from": "the Materials Project"}], "energy_above_that_mixture_meV_per_atom": 30}, "notes_on_the_results": {"notes": ["Through its 6 Se, Lu shares edges with 2 Lu and 4 Cd, and corners with 2 Lu (Lu–Se–Lu 140°). Through its 4 Se, Cd shares edges with 4 Lu, and corners with 2 Cd (Cd–Se–Cd 104°). That count leaves out Rb.", "No moments survive from a start with parallel spins.", "The band gap is direct, at Γ."], "on_the_method": {"known_error": "On compounds with a large volume per atom in our tests, it missed measured formation enthalpies by 0.06 eV per atom and volumes by 1.7% on average. Its competing phases and elements may have used any of our builds. Put on one zero, their energies agreed within 0.13 meV per atom in nine of ten, but about one magnetic run in fifty ended in another state."}}, "run_times": {"relaxation_and_ground_state": ["The learned potential PET-MAD, first guess at the structure, which DFT may not use (12 atoms): 10 s on 4 vCPUs (Intel Xeon).", "r²SCAN+rVV10 single point, 2 runs (12 atoms): 32 s (120 k-points) and 39 s (48 k-points, spin-polarised) on 4 vCPUs (Intel Xeon).", "r²SCAN+rVV10 relaxation (12 atoms, 48 k-points, 6 steps): 13 s on 16 vCPUs (Intel Xeon).", "r²SCAN+rVV10 single point with band energies (12 atoms, 48 k-points, bands at 52 k-points): 15 s on 16 vCPUs (Intel Xeon).", "r²SCAN+rVV10 single point with band energies (12 atoms, 48 k-points, bands at 4 k-points): 21 s on 4 vCPUs (Intel Xeon).", "Together these used 14 vCPU-minutes."]}}